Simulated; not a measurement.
{"formula": "Tl2SeO4", "space_group": "Pnma", "property": "relaxed structure and ground state", "method": {"name": "AM05", "program": "VASP 6.6.1", "in_general": "The crystal is relaxed with density functional theory in VASP, a plane-wave PAW code, using AM05, a GGA functional, with spin. DFT starts from a learned potential's guess (PET-MAD or PET-OMat) where that lies near the starting structure, and from the starting structure too where the guess goes far. A few collinear magnetic orders are tried wherever a moment survives, and the relaxation keeps the starting symmetry unless such an order lowers it. All this is at 0 K, for perfectly ordered crystals, without zero-point energy, spin–orbit coupling, a Hubbard U or long-range dispersion forces. VASP gives the energies, forces and stresses, and our own optimiser moves the atoms and the cell, with the stress corrected for the finite cutoff.", "caveats": ["Spin–orbit coupling, which is left out, may narrow this gap. In our tests on 202 insulators with thallium, pooled over methods from PBE and r²SCAN to hybrids and G₀W₀, it took 0.15 eV off the gap in the median, and up to 1.0."]}, "values": {"volume_Å3_per_atom": 19.73, "density_g_per_cm3": 6.63, "band_gap_eV": 3.39, "least_direct_gap_eV": 3.41, "magnetic_order": "none"}, "structure": {"cell": {"a": 8.045, "b": 5.871, "c": 11.697}, "sites": [["Tl", "4c", 0.0363, 0.25, 0.2218], ["Tl", "4c", 0.3174, 0.25, 0.9173], ["Se", "4c", 0.2919, 0.25, 0.5683], ["O", "4c", 0.2885, 0.25, 0.4253], ["O", "4c", 0.4839, 0.25, 0.62], ["O", "8d", 0.194, 0.015, 0.6122]], "relaxed_in": "AM05", "starting_structure": "a measured one from the Crystallography Open Database", "before_relaxation": {"space_group": "Pnma", "cell": {"a": 7.938, "b": 6.084, "c": 10.965}, "sites": [["Tl", "4c", 0.0017, 0.25, 0.2162], ["Tl", "4c", 0.3283, 0.25, 0.9164], ["Se", "4c", 0.2915, 0.25, 0.5784], ["O", "4c", 0.218, 0.25, 0.4399], ["O", "4c", 0.495, 0.25, 0.5768], ["O", "8d", 0.2202, 0.032, 0.6448]]}}, "measured": ["Measured at 30 K: a = 7.938 Å, b = 6.084 Å and c = 10.965 Å (Journal of Solid State Chemistry 177, 1127, 2004; COD 1533173). The relaxed volume is 4.3% larger. In the measured cell, the relaxed fractional coordinates put the farthest atom 0.58 Å from its measured place."], "notes_on_the_results": {"notes": ["Relaxed Tl₂SeO₄: space group Pnma, 28 atoms in the primitive cell, 19.73 Å³ per atom, 6.63 g/cm³", "Neighbours: Tl1 has 8 O (1 at 2.63 and 7 at 2.96 to 3.17 Å). Tl2 has 5 O (1 at 2.72, 2 at 2.76 and 2 at 3.06 Å) [2 more O at 3.35 Å]. Se has 4 O (1 at 1.66 and 3 at 1.67 Å) [SeO₄ tetrahedron]. O1 has 1 Se at 1.67 Å and 4 Tl (1 at 2.63, 2 at 3.06 and 1 at 3.13 Å). O2 has 1 Se at 1.66 Å and 1 Tl at 2.72 Å (Se–O–Tl 149°). O3 has 1 Se at 1.67 Å and 3 Tl (1 at 2.76, 1 at 2.96 and 1 at 3.10 Å). The shortest Tl–Tl distance is 3.90 Å.", "The strongest bonds, judged by their lengths, form chains, and the shortest contact between those is Tl–O at 3.10 Å.", "DFT ends in this structure both from the starting structure and from a learned potential's guess.", "Elemental O couldn't be calculated in AM05, so there is no formation energy.", "Magnetism: no moments survive from a start with parallel spins.", "Band gap (AM05): 3.39 eV, indirect, from a point near k = (0.43, 0, 0) to Γ. The least direct gap is 3.41 eV, at a point near k = (0.39, 0, 0). Spin–orbit coupling, which is left out, may narrow this gap. In our tests on 202 insulators with thallium, pooled over methods from PBE and r²SCAN to hybrids and G₀W₀, it took 0.15 eV off the gap in the median, and up to 1.0. Here k is in the reciprocal axes of the conventional cell."]}, "run_times": {"this_calculation": ["The learned potential PET-MAD, first guess at the structure, which DFT may not use (28 atoms): 12 s on 4 vCPUs (AMD EPYC).", "VASP, AM05 single point, 2 runs (28 atoms, 12 k-points, spin-polarised, light settings): 3.0 to 3.1 min each on 32 vCPUs (AMD EPYC).", "The learned potential PET-OMat, finite-difference Hessian to precondition DFT's relaxation, 4 runs (28 atoms): 9 to 16 s each on 4 vCPUs (AMD EPYC), summing to 49 s.", "VASP, AM05 relaxation, 4 runs (28 atoms): from 5.2 min (8 k-points, 3 steps) to 43 min (8 k-points, 23 steps) on 32 vCPUs (AMD EPYC), summing to 71 min.", "VASP, AM05 single point with band energies (28 atoms, 16 k-points, bands at 87 k-points): 8.6 min on 32 vCPUs (AMD EPYC).", "Together these used 46 vCPU-hours."]}}